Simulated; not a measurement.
{"formula": "CdSnP14", "space_group": "Pnma", "property": "effective masses", "method": {"name": "r²SCAN without spin–orbit coupling or phonons, as the bare bands' conductivity masses, averaged over each edge's carriers at 300 K", "program": "The DFT code and BoltzTraP2 26.3.1", "known_error": "In our tests against HSE06 with spin–orbit coupling, r²SCAN's mean masses were 8% off for the electrons of 12 semiconductors and 13% off for the holes of nine, which were mostly too light."}, "notes": ["A carrier's mass is the harmonic mean over directions.", "The distance to the next band is the least at one k-point, among the states within 0.1 eV of the edge.", "The calculated cell is nearly 3 copies of a smaller one. That folds the bands, so the next band can be the same one, brought from another wavevector.", "The remaining notes are on the crystal's structure and ground state.", "The gap in r²SCAN is typically 20 to 30% too narrow, by our tests."], "values": {"electron_mass_mₑ": 1.2, "electron_masses_by_direction_mₑ": {"along b": 0.58, "along c": 1.8, "along a": 4.1}, "electron_density_of_states_mass_mₑ": 4.2, "effective_density_of_conduction_states_at_300_K_per_cm3": 2.2e+20, "distance_to_the_next_conduction_band_eV": 0.0, "hole_mass_mₑ": 1.0, "hole_masses_by_direction_mₑ": {"along b": 0.43, "along c": 2.2, "along a": 5.6}, "hole_density_of_states_mass_mₑ": 2.3, "effective_density_of_valence_states_at_300_K_per_cm3": 9e+19, "distance_to_the_next_valence_band_eV": 0.0}, "structure": {"cell": {"a": 13.253, "b": 9.841, "c": 11.062}, "sites": [["Cd", "4c", 0.1792, 0.25, -0.0044], ["Sn", "4c", 0.3315, 0.25, 0.6002], ["P", "4c", 0.0267, 0.25, 0.8372], ["P", "4c", 0.0904, 0.25, 0.393], ["P", "4c", 0.3281, 0.25, 0.8439], ["P", "4c", 0.452, 0.25, 0.2237], ["P", "8d", 0.024, 0.5758, 0.8473], ["P", "8d", 0.0594, 0.082, 0.7115], ["P", "8d", 0.0808, 0.5784, 0.4102], ["P", "8d", 0.139, 0.0458, 0.1356], ["P", "8d", 0.18, 0.0763, 0.3251]], "relaxed_in": "r²SCAN", "starting_structure": "a calculated one from the Materials Project"}, "ground_state": {"method": "r²SCAN", "program": "dft", "energy_above_hull_meV_per_atom": 0, "magnetic_order": "none"}, "run_times": {"this_property": ["r²SCAN single point with band energies, 7 runs (64 atoms, 8 k-points): from 15 s (bands at 2 k-points) to 6.9 min (bands at 320 k-points) on 16 vCPUs (AMD EPYC), summing to 22 min.", "BoltzTraP2, band interpolation and Boltzmann transport (64 atoms, 19 bands, 596 irreducible k-points): 8 s on 4 vCPUs (AMD EPYC).", "Together these used 5.8 vCPU-hours."]}}